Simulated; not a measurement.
{"formula": "Y3Ag4Ga4", "space_group": "Immm", "property": "electric field gradients and quadrupole couplings", "method": {"name": "r²SCAN", "program": "dft", "known_error": "In our tests on 74 crystals, 83 quadrupole couplings of various elements lay typically 10% from the measured ones, and within 25% four times in five, though small ones can be far off."}, "notes": ["The gradients are for atoms at rest. Vzz is the tensor's principal value of largest size. A coupling is the size of eQVzz/h, for the isotope's tabulated quadrupole moment Q (Stone, IAEA, INDC(NDS)-0833, 2021). A site's number counts its element's sites in the structure's order."], "caution": "Some of these results are doubtful; see the notes after them.", "structure": {"cell": {"a": 3.573, "b": 4.519, "c": 27.629}, "sites": [["Y", "2a", 0, 0, 0], ["Y", "4j", 0.5, 0, 0.3573], ["Ag", "4i", 0, 0, 0.2603], ["Ag", "4j", 0.5, 0, 0.0929], ["Ga", "4i", 0, 0, 0.4534], ["Ga", "4j", 0.5, 0, 0.1866]], "relaxed_in": "r²SCAN", "starting_structure": "a calculated one from the Alexandria database"}, "values": {"sites": {"Y1": {"Vzz_1e21_V_per_m2": -2.71, "asymmetry": 0.44}, "Y2": {"Vzz_1e21_V_per_m2": -3.13, "asymmetry": 0.28}, "Ag1": {"Vzz_1e21_V_per_m2": 5.78, "asymmetry": 0.37}, "Ag2": {"Vzz_1e21_V_per_m2": 15.5, "asymmetry": 0.03}, "Ga1": {"Vzz_1e21_V_per_m2": 8.51, "asymmetry": 0.55, "Vzz_axis": "along a", "isotope": "69Ga", "quadrupole_coupling_size_MHz": 35.2, "highest_NQR_line_MHz": 18.5}, "Ga2": {"Vzz_1e21_V_per_m2": 7.07, "asymmetry": 0.06, "Vzz_axis": "along a", "isotope": "69Ga", "quadrupole_coupling_size_MHz": 29.2, "highest_NQR_line_MHz": 14.6}}}, "ground_state": {"method": "r²SCAN", "program": "dft", "energy_above_hull_meV_per_atom": 44, "magnetic_order": "none"}, "notes_on_the_results": {"notes": ["By Löwdin's projections, Ga1's p orbital along the axis of Vzz holds 0.76 electrons, and the two across it 0.93 each on average; Ga2's p orbital along the axis of Vzz holds 0.78 electrons, and the two across it 0.98 each on average. These counts move charge from anions to cations, so they compare only between sites with like neighbours, and to about 0.03 electron. In our tests an imbalance of under 0.2 electron followed the gradient poorly.", "At Y1, Y2, Ag1 and Ag2, a coarser mesh of k-points may change the gradient by up to a quarter, or by 0.04 × 10²¹ V/m² where it is small."]}, "run_times": {"this_property": ["r²SCAN single point with electric field gradients (11 atoms, 960 k-points): 22 s on 16 vCPUs (AMD EPYC).", "r²SCAN single point with electric field gradients (11 atoms, 392 k-points): 43 s on 4 vCPUs (AMD EPYC).", "r²SCAN single point (11 atoms, 392 k-points): 61 s on 4 vCPUs (AMD EPYC).", "Together these used 13 vCPU-minutes."]}}